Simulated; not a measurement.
{"material": "amorphous SiO₂/largely crystalline HfO₂ with an oxide layer of 75% W and 25% Mo", "family": "dipole layers between amorphous silica and largely crystalline hafnia", "design": {"dopant": "W", "codopant": "Mo", "share": 25}, "added_cations_1e14_per_cm2": {"Mo": 1.81, "W": 5.44}, "method": "Learned potentials made this structure. NEP89 quenched the two films, and PET-MAD relaxed them, and then, with every mass set to 25 u, melted the middle of the stack at 5000 K, held it at 3200 K for 4.5 ps, cooled it to 1400 K in 9 ps and then to 100 K, and relaxed it. r²SCAN at 500 eV (PAW, Γ point, dipole correction) then relaxed it for up to 12 steps, towards 0.12 eV/Å. Atoms tagged 0 stayed where the potentials put them, and those tagged 2 moved as one body. The undoped stacks' and crystalline oxides' values were calculated beforehand in the DFT code, with the same PAW files. A threshold shift is the vacuum step of a blank, which is the same stack with a layer of HfO₂, less this stack's.", "check_against_measurements": "This method missed its check: for six elements, differences between mean shifts were 0.32 V off, where 0.25 was allowed and predicting no change gives 0.44. That supports a large change's direction, and not its size. The other quantities are unchecked. No measured shift was compared for Mo. No measured shift was compared for W.", "limits": "There is no silicon channel, gate metal or fixed charge, and the layer was put at the interface by hand. The potentials have no explicit long-range electrostatics. PET-MAD's energies favour large dipoles more than r²SCAN's do, so it probably exaggerates differences between layers. The slab's free faces can set its gap. The melt's height is fixed by an assumed volume for each oxide, which the added thickness mostly repeats.", "note": "This is one small glass. Its step scatters from glass to glass by 0.6 to 1.2 V, depending on the layer, so only the mean of many is a prediction. A state's shares are as the DFT code divides it among the atoms, and another division would give other shares.", "zero_of_the_shifts": "The blank only adds HfO₂ to HfO₂, which should shift nothing, yet its vacuum step lies 0.26 ± 0.05 V from that of the stack with no layer, for an unknown cause. So the zero of these shifts is unsure by about that much, and those from the blank were mostly more negative than the measured ones. This layer's mean shift is negative from the blank and positive from the stack with no layer, so the calculation doesn't show which way it moves a threshold.", "threshold_shift_of_all_cells_V": {"mean": -0.197, "standard_error": 0.074, "cells": 125, "mean_from_the_stack_with_no_layer": 0.069}, "r2SCAN": {"vacuum_step_hafnia_less_silica_eV": -0.57, "slab_gap_eV": 2.17, "highest_filled_state_shares": {"O": 0.93, "Si": 0.0, "Hf": 0.06, "Mo": 0.0, "W": 0.0}, "lowest_empty_state_shares": {"O": 0.38, "Si": 0.02, "Hf": 0.0, "Mo": 0.43, "W": 0.18}, "threshold_shift_V": 0.023, "largest_force_left_eV_per_angstrom": 0.129, "dopants": {"Mo": {"effective_coordination_number": 4.02, "oxygen_bond_angstrom": 1.787, "share_of_its_oxygens_on_Si": 0.22, "share_of_its_oxygens_on_Hf": 0.33}, "W": {"effective_coordination_number": 4.15, "oxygen_bond_angstrom": 1.811, "share_of_its_oxygens_on_Si": 0.27, "share_of_its_oxygens_on_Hf": 0.38}}, "Si_O_Si_bridges": 42, "oxygens_on_one_Si": 12, "O_O_bonds": 0}, "structure_from_the_learned_potentials": {"cell_angstrom": [10.5, 10.5, 31.0], "elements": "O O Si Si O O O O O Si O O O Si Si Si O O Si O Si O O Si O Si O Si O O O O O O O Si Si O Si O Si Si Si O O O Si Si O Si O O O O Si O O Si O O O O O O Si O O O O O Si O Hf O O O O Hf Hf Hf O O O O O Hf O Hf O Hf O O O O Hf Hf O O Hf O O O Hf Hf Hf O O O O Hf O O Hf O O Hf Hf O O O O O O O O Hf O Hf O O O O Hf O O O Hf Hf O Hf O O Hf O O Mo O O O W O O O O O Mo O O O O O W O O W O W O O W W O O O O O", "tags": "01011100010100111110101100111011011000000010000101000001101110110101001122121222111121212111222212121112122211222112112212211112111212212221121211111111111111111111111111111111", "positions_angstrom": [[4.548, 9.423, 6.401], [9.737, 3.51, 9.507], [1.286, 8.733, 9.01], [0.738, 2.905, 9.698], [10.279, 1.327, 14.606], [2.571, 1.669, 12.991], [8.358, 1.677, 8.571], [8.595, 7.397, 7.865], [8.01, 4.345, 7.676], [4.045, 6.683, 10.339], [7.079, 8.586, 5.912], [0.93, 2.095, 11.082], [4.397, 6.359, 8.788], [4.321, 5.8, 7.292], [6.245, 8.225, 11.282], [3.7, 2.571, 13.858], [9.448, 8.534, 10.729], [8.615, 5.107, 12.603], [10.199, 5.139, 12.812], [0.946, 1.65, 8.553], [8.524, 7.65, 9.542], [2.76, 8.645, 8.323], [5.976, 1.305, 9.825], [5.084, 4.142, 11.565], [8.089, 6.135, 5.685], [7.242, 4.876, 6.332], [7.118, 8.417, 9.909], [4.459, 1.859, 9.812], [6.284, 9.313, 12.474], [6.336, 0.711, 5.429], [4.723, 8.077, 10.769], [2.467, 6.794, 10.488], [6.229, 2.314, 7.469], [6.788, 6.857, 11.979], [4.795, 3.318, 12.902], [0.662, 1.818, 6.943], [0.393, 9.435, 6.336], [3.767, 2.085, 8.403], [6.037, 2.273, 5.871], [2.039, 2.406, 6.367], [8.977, 3.139, 8.14], [6.831, 1.205, 8.469], [7.2, 9.33, 13.834], [0.237, 0.528, 6.036], [6.647, 10.227, 7.848], [4.456, 2.57, 5.73], [3.451, 2.866, 6.986], [9.92, 9.054, 12.201], [1.895, 8.942, 5.894], [1.142, 5.979, 10.11], [9.952, 2.892, 6.858], [6.951, 3.549, 5.36], [3.434, 4.455, 7.268], [9.718, 8.455, 5.742], [8.378, 7.651, 6.277], [4.336, 3.315, 10.418], [1.485, 4.437, 9.567], [3.227, 8.516, 6.749], [1.828, 1.816, 16.159], [0.331, 5.78, 11.482], [6.871, 0.017, 14.817], [3.613, 6.975, 6.421], [6.649, 4.324, 11.176], [4.43, 5.6, 11.471], [6.135, 9.835, 6.351], [8.418, 6.122, 10.113], [0.512, 7.299, 9.187], [0.485, 8.127, 13.025], [0.296, 9.447, 7.949], [5.799, 5.492, 6.726], [7.625, 5.585, 11.437], [1.541, 9.608, 10.34], [1.381, 0.175, 24.111], [5.216, 8.929, 23.632], [1.608, 10.456, 18.028], [0.012, 0.179, 25.584], [1.087, 7.106, 22.036], [9.218, 1.924, 25.211], [1.38, 7.175, 24.11], [9.218, 8.923, 25.214], [6.036, 8.42, 19.649], [5.075, 4.312, 17.453], [3.79, 0.105, 21.772], [4.41, 9.552, 16.778], [5.261, 7.178, 25.59], [7.511, 7.069, 19.979], [8.072, 0.174, 25.639], [10.156, 5.271, 21.598], [2.493, 1.925, 23.827], [5.113, 5.555, 21.514], [9.446, 7.652, 15.89], [3.095, 3.7, 14.827], [0.013, 7.178, 25.584], [8.072, 3.675, 25.638], [3.965, 8.924, 25.215], [6.629, 7.175, 24.116], [1.361, 8.854, 20.17], [10.465, 5.431, 23.626], [5.585, 0.733, 16.212], [7.741, 1.925, 23.827], [8.97, 9.202, 19.579], [6.334, 0.201, 21.904], [5.161, 1.84, 21.464], [1.38, 3.675, 24.11], [2.238, 6.962, 20.346], [8.072, 7.174, 25.64], [5.261, 0.177, 25.588], [7.741, 5.426, 23.826], [6.026, 2.385, 19.69], [2.33, 0.304, 20.31], [7.743, 8.924, 23.828], [5.261, 3.677, 25.59], [3.965, 5.424, 25.216], [9.133, 7.065, 21.193], [1.104, 3.69, 21.987], [3.966, 1.924, 25.216], [3.379, 3.255, 16.774], [3.342, 7.38, 18.481], [10.466, 8.929, 23.627], [5.215, 5.43, 23.632], [6.414, 7.262, 21.957], [0.012, 3.676, 25.582], [2.82, 3.676, 25.638], [3.377, 5.088, 20.606], [0.253, 3.657, 13.106], [10.001, 1.869, 21.537], [5.836, 3.69, 22.026], [6.63, 0.174, 24.116], [7.477, 5.446, 15.887], [9.174, 0.085, 21.783], [9.055, 3.654, 21.463], [2.82, 0.175, 25.638], [10.273, 8.97, 21.506], [10.465, 1.93, 23.625], [2.494, 8.925, 23.824], [1.155, 0.153, 21.976], [9.217, 5.425, 25.212], [6.629, 3.675, 24.116], [5.214, 1.93, 23.632], [2.033, 3.629, 20.052], [7.876, 4.179, 18.423], [2.82, 7.175, 25.637], [5.094, 9.081, 21.486], [2.493, 5.425, 23.825], [1.789, 7.091, 15.711], [8.44, 0.068, 18.579], [0.85, 5.454, 19.987], [8.213, 7.068, 18.086], [8.522, 1.425, 19.624], [2.259, 0.216, 11.726], [3.398, 2.172, 20.454], [6.31, 5.557, 19.958], [3.867, 7.425, 21.428], [5.863, 7.408, 17.183], [0.851, 1.833, 20.014], [0.436, 7.599, 14.872], [0.269, 0.018, 12.264], [9.57, 0.455, 17.164], [7.065, 7.973, 14.774], [0.022, 5.921, 14.182], [8.718, 9.304, 13.236], [4.671, 8.517, 18.206], [0.974, 9.53, 15.38], [4.513, 1.524, 14.773], [10.288, 1.871, 12.937], [6.938, 2.15, 16.874], [6.426, 3.31, 18.173], [4.04, 9.732, 19.49], [2.935, 9.519, 12.687], [0.843, 0.412, 16.519], [7.536, 7.062, 16.365], [2.144, 3.845, 18.121], [3.636, 0.749, 10.642], [4.366, 1.733, 17.483], [8.669, 1.896, 12.46], [6.848, 10.22, 17.891]]}, "structure_after_r2SCAN": {"cell_angstrom": [10.5, 10.5, 31.0], "elements": "O O Si Si O O O O O Si O O O Si Si Si O O Si O Si O O Si O Si O Si O O O O O O O Si Si O Si O Si Si Si O O O Si Si O Si O O O O Si O O Si O O O O O O Si O O O O O Si O Hf O O O O Hf Hf Hf O O O O O Hf O Hf O Hf O O O O Hf Hf O O Hf O O O Hf Hf Hf O O O O Hf O O Hf O O Hf Hf O O O O O O O O Hf O Hf O O O O Hf O O O Hf Hf O Hf O O Hf O O Mo O O O W O O O O O Mo O O O O O W O O W O W O O W W O O O O O", "tags": "01011100010100111110101100111011011000000010000101000001101110110101001122121222111121212111222212121112122211222112112212211112111212212221121211111111111111111111111111111111", "positions_angstrom": [[4.548, 9.423, 6.401], [9.749, 3.554, 9.477], [1.286, 8.733, 9.01], [0.752, 2.961, 9.638], [10.124, 1.441, 14.43], [2.337, 1.708, 13.008], [8.358, 1.677, 8.571], [8.595, 7.397, 7.865], [8.01, 4.345, 7.676], [4.046, 6.739, 10.314], [7.079, 8.586, 5.912], [0.923, 2.19, 11.032], [4.397, 6.359, 8.788], [4.321, 5.8, 7.292], [6.182, 8.394, 11.197], [3.471, 2.727, 13.709], [9.434, 8.671, 10.622], [8.694, 5.568, 12.783], [10.275, 5.314, 12.85], [0.946, 1.65, 8.553], [8.49, 7.722, 9.528], [2.76, 8.645, 8.323], [5.969, 1.242, 9.82], [5.153, 4.238, 11.512], [8.089, 6.135, 5.685], [7.242, 4.876, 6.332], [7.082, 8.496, 9.837], [4.529, 1.976, 9.795], [6.154, 9.582, 12.281], [6.336, 0.711, 5.429], [4.675, 8.168, 10.678], [2.471, 6.822, 10.482], [6.229, 2.314, 7.469], [6.746, 7.098, 12.004], [4.564, 3.275, 12.641], [0.662, 1.818, 6.943], [0.393, 9.435, 6.336], [3.767, 2.085, 8.403], [6.037, 2.273, 5.871], [2.039, 2.406, 6.367], [8.977, 3.139, 8.14], [6.831, 1.205, 8.469], [7.052, 9.68, 13.648], [0.237, 0.528, 6.036], [6.647, 10.227, 7.848], [4.456, 2.57, 5.73], [3.451, 2.866, 6.986], [9.813, 9.179, 12.139], [1.895, 8.942, 5.894], [1.162, 5.998, 10.081], [9.952, 2.892, 6.858], [6.951, 3.549, 5.36], [3.434, 4.455, 7.268], [9.718, 8.455, 5.742], [8.378, 7.651, 6.277], [4.734, 3.517, 10.138], [1.516, 4.468, 9.505], [3.227, 8.516, 6.749], [1.749, 1.877, 15.889], [0.362, 5.785, 11.439], [6.664, 0.418, 14.543], [3.613, 6.975, 6.421], [6.753, 4.474, 11.504], [4.471, 5.682, 11.45], [6.135, 9.835, 6.351], [8.378, 6.23, 10.191], [0.512, 7.299, 9.187], [0.229, 8.157, 12.973], [0.296, 9.447, 7.949], [5.799, 5.492, 6.726], [7.642, 5.82, 11.596], [1.607, 9.664, 10.294], [0.78, 0.238, 23.775], [4.615, 8.993, 23.296], [1.307, 10.572, 17.769], [-0.588, 0.242, 25.248], [0.549, 7.148, 21.676], [8.617, 1.988, 24.875], [0.779, 7.239, 23.774], [8.617, 8.987, 24.878], [5.613, 8.462, 19.326], [4.934, 4.419, 17.102], [3.243, 0.136, 21.456], [4.087, 9.724, 16.489], [4.66, 7.242, 25.254], [6.94, 6.986, 19.674], [7.472, 0.238, 25.303], [9.653, 5.329, 21.239], [1.892, 1.988, 23.491], [4.522, 5.6, 21.205], [9.213, 7.721, 15.709], [2.87, 3.938, 14.56], [-0.588, 7.241, 25.248], [7.472, 3.739, 25.302], [3.364, 8.987, 24.879], [6.028, 7.239, 23.78], [0.929, 8.924, 19.859], [9.864, 5.494, 23.291], [5.406, 0.852, 16.098], [7.14, 1.989, 23.492], [8.874, 9.552, 19.049], [5.786, 0.261, 21.583], [4.626, 1.906, 21.158], [0.779, 3.739, 23.774], [1.723, 7.018, 20.011], [7.471, 7.238, 25.305], [4.66, 0.24, 25.252], [7.141, 5.49, 23.491], [5.672, 2.551, 19.521], [1.832, 0.378, 19.995], [7.142, 8.988, 23.492], [4.66, 3.74, 25.254], [3.364, 5.488, 24.88], [8.607, 7.152, 20.799], [0.563, 3.756, 21.635], [3.365, 1.987, 24.881], [3.248, 3.354, 16.491], [2.955, 7.501, 18.199], [9.865, 8.993, 23.291], [4.614, 5.493, 23.297], [5.88, 7.274, 21.602], [-0.588, 3.74, 25.246], [2.219, 3.739, 25.302], [2.807, 5.147, 20.314], [0.126, 3.756, 13.039], [9.464, 1.936, 21.182], [5.259, 3.76, 21.733], [6.029, 0.238, 23.78], [7.168, 5.696, 15.587], [8.623, 0.125, 21.412], [8.525, 3.736, 21.141], [2.22, 0.238, 25.303], [9.763, 9.057, 21.141], [9.864, 1.993, 23.289], [1.893, 8.989, 23.488], [0.586, 0.252, 21.625], [8.616, 5.488, 24.876], [6.028, 3.739, 23.78], [4.613, 1.994, 23.296], [1.517, 3.686, 19.667], [7.574, 4.4, 18.333], [2.219, 7.238, 25.301], [4.583, 9.142, 21.158], [1.892, 5.489, 23.49], [1.541, 7.381, 15.967], [8.166, 0.359, 18.148], [0.34, 5.496, 19.601], [7.829, 7.26, 17.866], [8.101, 1.582, 19.354], [2.232, 0.274, 11.693], [2.9, 2.244, 20.13], [5.669, 5.534, 19.603], [3.348, 7.491, 21.086], [5.466, 7.515, 16.856], [0.353, 1.912, 19.656], [0.293, 7.699, 14.897], [0.259, 0.087, 12.177], [9.386, 0.856, 16.846], [6.883, 8.364, 14.636], [0.351, 5.966, 14.205], [8.568, 9.61, 13.051], [4.27, 8.638, 17.908], [0.752, 9.659, 15.122], [4.287, 1.854, 14.783], [10.234, 1.987, 12.763], [6.851, 2.167, 16.894], [6.17, 3.445, 18.033], [3.676, 9.868, 19.178], [2.979, 9.604, 12.64], [0.637, 0.579, 16.227], [7.185, 7.287, 16.153], [1.926, 3.904, 17.776], [3.607, 1.053, 10.753], [4.263, 1.896, 17.366], [8.646, 2.006, 12.185], [6.64, 10.161, 17.484]]}, "run_times": ["melt and quench of 2 cells with the learned potential PET-MAD, 64 runs (176 atoms): 2,081 to 5,469 s each on 4 vCPUs (AMD EPYC, Intel Xeon).", "r²SCAN relaxation, 127 runs (176 atoms): 154 to 815 s each on 16 vCPUs (AMD EPYC, Intel Xeon).", "HSE06 single point, 4 runs (176 atoms): 682 to 804 s each on 16 vCPUs (AMD EPYC, Intel Xeon)."]}